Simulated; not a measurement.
{"formula": "La8FeSn2", "space_group": "C2/m", "property": "Bader charges", "method": {"name": "r²SCAN, with Bader's analysis of the density", "program": "our DFT code", "known_error": "In our tests on over 100 crystals, our DFT code's and VASP's mean charges of an element differed by 0.01 e in the median, and by about 0.3 e at most, in perchlorates, where our DFT code's match a calculation with all the electrons."}, "notes": ["Sites are numbered by element in the order of the structure's list, and are given only where an element's atoms differ by 0.05 e or more.", "A Bader charge is not an oxidation state: in a salt it's usually smaller, and in an alloy it also counts how the atoms share the space.", "Our own script averages the atoms' charges, and gives any maximum of the density on a bond between two like atoms of a non-metal or metalloid to those atoms.", "Electrons between the atoms, as in an electride, count as an atom's unless the density has a maximum there.", "The values leave out spin–orbit coupling.", "The remaining notes are on the crystal's structure and ground state.", "r²SCAN puts the magnetic metals Cr, Fe and Co too low in energy beside many of their compounds, so one that has been made can seem unstable, most of all where that element is among its competing phases.", "r²SCAN can give a metal moments that are too large, or that the real one lacks, and can choose the wrong order."], "caution": "The crystal's structure or ground state is in some doubt; see the notes after the results.", "values": {"mean_charges_e": {"La": 0.68, "Fe": -1.66, "Sn": -1.9}, "charges_of_unlike_sites_e": {"La1": 0.48, "La2": 0.81, "La3": 0.84, "La4": 0.61}, "mean_basin_volumes_Å3": {"La": 29.3, "Fe": 26.2, "Sn": 41.5}}, "structure": {"cell": {"a": 18.837, "b": 5.654, "c": 6.846, "beta": 109.4}, "sites": [["La", "4i", 0.0843, 0, 0.7825], ["La", "4i", 0.1458, 0, 0.3584], ["La", "4i", 0.2812, 0, 0.8238], ["La", "4i", 0.4986, 0, 0.7811], ["Fe", "2a", 0, 0, 0], ["Sn", "4i", 0.3311, 0, 0.351]], "relaxed_in": "r²SCAN", "starting_structure": "a calculated one from the Alexandria database"}, "ground_state": {"method": "r²SCAN", "program": "our DFT code", "energy_above_hull_meV_per_atom": 74, "magnetic_order": "ferromagnetic", "kind_of_order_is_decided_in_this_method": false}, "notes_on_the_results": {"notes": ["The remaining notes are on the crystal's structure and ground state.", "The magnetic order is undecided, since the lowest states are too close to rank with confidence."]}, "run_times": {"this_property": ["Our DFT code, r²SCAN single point with Bader charges (11 atoms, 384 k-points, spin-polarised): 1.9 min on 16 vCPUs (AMD EPYC)."]}}